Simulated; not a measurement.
{"formula": "Mg3V2O8", "space_group": "R-3m", "property": "electronic permittivity and Born charges", "method": {"name": "HSE06 perturbation theory, with the ions held, on the structure from r²SCAN", "program": "dft", "known_error": "In our tests of HSE06 on 19 crystals without moments, the electronic permittivity was typically 2% from the measured one, and at worst 35% too low."}, "notes": ["The indices and the reflectance, at normal incidence, hold well below the gap and above the vibrations, and the polarisability is by Clausius and Mossotti's relation. A single permittivity is a mean over directions, and the single index and the reflectance follow from the mean electronic permittivity. The principal indices are listed lowest first, and the birefringence is their spread.", "Tensors have x along a and y in the plane of a and b, and a Born tensor is that of the atom at its site's listed position, with a row for each direction of the field. An element's sites are numbered in the structure's order.", "The structure's stability wasn't tested in HSE06.", "The remaining notes are on the crystal's structure and ground state.", "In our tests on thirteen oxides of pentavalent V, the gap in r²SCAN was from 13% narrower than the measured one to 30% wider, and more often wider."], "caution": "The crystal's structure or ground state is in some doubt; see the notes after the results.", "values": {"electronic_permittivity": 3.36, "refractive_index": 1.83, "principal_refractive_indices": [1.824, 1.824, 1.851], "birefringence": 0.027, "reflectance_below_the_gap": 0.087, "electronic_polarisability_Å3_per_formula_unit": 15.0, "electronic_permittivity_tensor": [[3.33, 0, 0], [0, 3.33, 0], [0, 0, 3.43]], "born_charges_e": [{"site": "Mg", "mean": 2.46, "tensor": [[3.22, 0, 0], [0, 1.63, 0.56], [0, 0.56, 2.53]]}, {"site": "V", "mean": 3.43, "tensor": [[3.31, 0, 0], [0, 3.31, 0], [0, 0, 3.68]]}, {"site": "O1", "mean": -2.03, "tensor": [[-1.37, 0, 0], [0, -1.37, 0], [0, 0, -3.36]]}, {"site": "O2", "mean": -1.7, "tensor": [[-2.26, 0.7, 0.72], [0.7, -1.46, -0.41], [0.63, -0.36, -1.37]]}]}, "structure": {"cell": {"a": 5.992, "c": 13.728}, "sites": [["Mg", "9d", 0.5, 0, 0.5], ["V", "6c", 0, 0, 0.3759], ["O", "6c", 0, 0, 0.2445], ["O", "18h", 0.154, 0.846, 0.5824]], "relaxed_in": "r²SCAN", "starting_structure": "a calculated one from the Materials Project"}, "ground_state": {"method": "r²SCAN", "program": "dft", "energy_above_hull_meV_per_atom": 19, "magnetic_order": "none"}, "notes_on_the_results": {"notes": ["The remaining notes are on the crystal's structure and ground state.", "The crystal lies 19 meV per atom above another structure of this formula, one from the Materials Project in space group Cmce."]}, "run_times": {"this_property": ["HSE06 single point (13 atoms, 3×3×3 k-mesh): 10 s on 16 vCPUs (AMD EPYC).", "HSE06 DFPT permittivity and Born charges with their ground state (13 atoms, 3×3×3 k-mesh): 91 s on 16 vCPUs (AMD EPYC).", "Together these used 27 vCPU-minutes."]}}